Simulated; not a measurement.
{"series": "B in place of As at the dislocations of BAs", "what_changes": "the dislocation", "about": "These values are gathered from the members' own records, and the series may have further members that aren't given here. A pair of members is compared in the methods that have both. The methods disagree on it if two put it in opposite orders, each by more than any stated margin, and it's otherwise too close to tell if one is within that margin. Signs are counted likewise. A percentage is null where the mean size is within the margin. Agreement between methods doesn't show that they're right.", "quantities": [{"quantity": "the binding energy at the best place found, with the Fermi level at mid-gap unless a note says otherwise, in eV (positive for attraction)", "methods_and_checks": ["Plane-wave PAW DFT, on periodic arrays of dislocations 1 to 4 nm apart. r²SCAN relaxed the structures, and the other methods are single points. This kind of calculation missed its small check against measurements. In Si, r²SCAN binds neutral O 44% and neutral B 90% more strongly than measured, and neutral Au 53% more weakly, though measurements average over sites. A weaker check of sites, mostly against images of nitride alloys, passed with 9 of 10: in eight cases in GaN, AlN and diamond (four from one experiment) r²SCAN puts the solute on the observed side of the core, as its size alone would, and in GaN it picks the dislocation that gathers more Al, but not the one that gathers more Mg. Binding energies in other hosts, and the charge levels, are unchecked."], "members": [{"member": "90° Shockley partial (As core; double period)", "note": "Its charge is −2 at the core and −1 in the perfect crystal. Its Fermi level is 15% of the way up the gap. Its record lists doubts."}, {"member": "90° Shockley partial (B core; double period)", "note": "Its charge is 0 at the core and −2 in the perfect crystal. In r²SCAN the clean cell would itself take up charge at that Fermi level, so the neutral line isn't the true reference there. Its record lists other doubts.", "r²SCAN": -0.03, "HSE06": 0.16, "dielectric-dependent r²SCAN hybrid": 0.05}, {"member": "30° Shockley partial (As core)", "note": "Its charge is −2 at the core and −2 in the perfect crystal. In r²SCAN the clean cell would itself take up charge at that Fermi level, so the neutral line isn't the true reference there. Its record lists other doubts.", "r²SCAN": 1.48, "HSE06": 1.57, "dielectric-dependent r²SCAN hybrid": 1.56}, {"member": "30° Shockley partial (B core)", "note": "Its charge is −2 at the core and −2 in the perfect crystal. In r²SCAN the clean cell would itself take up charge at that Fermi level, so the neutral line isn't the true reference there. Its record lists other doubts.", "r²SCAN": -0.05, "HSE06": -0.07, "dielectric-dependent r²SCAN hybrid": -0.07}]}]}